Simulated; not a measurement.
{"formula": "RbBiGeS4", "space_group": "P2_1/c", "property": "relaxed structure and ground state", "method": {"name": "vdW-DF3-opt2", "program": "VASP 6.6.1", "in_general": "The crystal is relaxed with density functional theory in VASP, a plane-wave PAW code, using vdW-DF3-opt2, a nonlocal van der Waals functional, with spin. DFT starts from a learned potential's guess (PET-MAD or PET-OMat) where that lies near the starting structure, and from the starting structure too where the guess goes far. A few collinear magnetic orders are tried wherever a moment survives, and the relaxation keeps the starting symmetry unless such an order lowers it. All this is at 0 K, for perfectly ordered crystals, without zero-point energy, spin–orbit coupling or a Hubbard U. VASP gives the energies, forces and stresses, and our own optimiser moves the atoms and the cell, with the stress corrected for the finite cutoff.", "caveats": ["Spin–orbit coupling, which is left out, may narrow this gap. In our tests on 266 insulators with bismuth, pooled over methods from PBE and r²SCAN to hybrids and G₀W₀, it took 0.45 eV off the gap in the median, and up to 1.7."]}, "values": {"volume_Å3_per_atom": 26.77, "density_g_per_cm3": 4.39, "formation_energy_eV_per_atom": -0.694, "band_gap_eV": 1.73, "least_direct_gap_eV": 1.77, "magnetic_order": "none"}, "structure": {"cell": {"a": 6.582, "b": 6.762, "c": 17.733, "beta": 108.29}, "sites": [["Rb", "4e", 0.227, 0.2539, 0.4663], ["Bi", "4e", 0.2621, 0.2174, 0.2208], ["Ge", "4e", 0.2931, 0.7306, 0.8411], ["S", "4e", 0.0864, 0.7595, 0.4186], ["S", "4e", 0.0822, 0.6735, 0.7162], ["S", "4e", 0.4679, 0.5127, 0.1359], ["S", "4e", 0.5021, 0.0004, 0.1442]], "relaxed_in": "vdW-DF3-opt2", "starting_structure": "a measured one from the Crystallography Open Database", "before_relaxation": {"space_group": "P2_1/c", "cell": {"a": 6.586, "b": 6.856, "c": 17.981, "beta": 109.07}, "sites": [["Rb", "4e", 0.2097, 0.2431, 0.4646], ["Bi", "4e", 0.2653, 0.1829, 0.2193], ["Ge", "4e", 0.2988, 0.7263, 0.8437], ["S", "4e", 0.087, 0.7398, 0.4152], ["S", "4e", 0.0954, 0.6712, 0.719], ["S", "4e", 0.4796, 0.521, 0.1309], ["S", "4e", 0.4964, 0.0103, 0.1426]]}}, "measured": ["Measured at 153 K: a = 6.586 Å, b = 6.856 Å, c = 17.981 Å and β = 109.07° (Yao et al., Inorganic Chemistry, 2002; COD 4319064). The relaxed volume is 2.3% smaller. In the measured cell, the relaxed fractional coordinates put every atom within 0.24 Å of its measured place."], "notes_on_the_results": {"notes": ["Relaxed RbBiGeS₄: space group P2_1/c, 28 atoms in the primitive cell, 26.77 Å³ per atom, 4.39 g/cm³", "Neighbours: Rb has 8 S at 3.27 to 3.57 Å. Bi has 7 S at 2.80 to 3.08 Å. Ge has 4 S (2 at 2.22, 1 at 2.23 and 1 at 2.25 Å) [GeS₄ tetrahedron, angles 102 to 116°]. S1 has 1 Ge at 2.22 Å, 1 Bi at 2.81 Å (Ge–S–Bi 87°) and 3 Rb (1 at 3.33, 1 at 3.50 and 1 at 3.57 Å). S2 has 1 Ge at 2.25 Å, 2 Bi at 2.89 and 2.92 Å and 1 Rb at 3.27 Å. S3 and S4 have 1 Ge at 2.22 to 2.23 Å, 2 Bi at 2.80 to 3.08 Å and 2 Rb at 3.44 to 3.52 Å. The shortest Bi–Ge distance is 3.45 Å and Rb–Ge 3.86 Å.", "Formation energy: −0.694 eV per atom, from bcc Rb (space group Im-3m), rhombohedral Bi (space group R-3m), Ge (space group Fd-3m) and orthorhombic S₈ (space group Fddd).", "Magnetism: no moments survive from a start with parallel spins.", "Band gap (vdW-DF3-opt2): 1.73 eV, indirect, from Γ to the zone-boundary point k = (0.5, 0, 0). The least direct gap is 1.77 eV, at the zone-boundary point k = (0.5, 0, 0). Spin–orbit coupling, which is left out, may narrow this gap. In our tests on 266 insulators with bismuth, pooled over methods from PBE and r²SCAN to hybrids and G₀W₀, it took 0.45 eV off the gap in the median, and up to 1.7. Here k is in the reciprocal axes of the conventional cell."]}, "run_times": {"this_calculation": ["VASP, vdW-DF3-opt2 single point, 2 runs (28 atoms): 3.0 min (32 k-points) and 3.1 min (9 k-points, spin-polarised, light settings) on 32 vCPUs (AMD EPYC).", "The learned potential PET-OMat, finite-difference Hessian to precondition DFT's relaxation (28 atoms): 13 s on 4 vCPUs (AMD EPYC).", "VASP, vdW-DF3-opt2 relaxation (28 atoms, 9 k-points, 5 steps): 6.9 min on 32 vCPUs (AMD EPYC).", "VASP, vdW-DF3-opt2 single point with band energies (28 atoms, 12 k-points, bands at 73 k-points): 9.7 min on 32 vCPUs (AMD EPYC).", "Together these used 12 vCPU-hours."]}}